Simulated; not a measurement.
{"formula": "NaMo6Br13", "space_group": "P-1", "property": "orbital make-up of the electronic states", "method": {"name": "r²SCAN+U+rVV10 (U = 2.7 eV on Mo), with Löwdin's projections of the states", "program": "our DFT code", "known_error": "In our tests on eleven compounds of Cr to Ni, VASP's U, which acts on other orbitals than our DFT code's, gave the d states 1 to 9 points more of the valence edge, in one made the lowest empty state another band's, and moved the d states' centre up by up to 0.4 eV and the anion's p down by up to 0.6 in the five where those were compared, while another choice of orbitals often changes a share by 10 to 60% of itself."}, "notes": ["Our DFT code projects the states on free atoms' orbitals, made orthogonal by Löwdin's method, and our own script averages over energy, so counts and shares are approximate.", "A shell's centre is the mean energy of the middle 80% of its filled states, over all its element's atoms, and its marks are the means around their 10% and 90% points. Its count includes its share of the bonds, so a formally empty shell has one too.", "Energies are from the valence-band top, and states are counted down to −17 eV. A shell may have gaps between its marks, so its centre is a mean and needn't be a level. Weight in a distant band can pull a mark far out, and the centre too.", "The U lowers the filled states of the shell that it acts on and raises the empty ones, so these figures depend on its size.", "The shares of the highest filled and the lowest empty state are means over any states that are degenerate with them. Those within 0.3 eV can differ, since a flatter band nearby can outweigh that state.", "The rest of the states lies in shells that aren't named, such as most elements' outer s, or in no orbital, as between the atoms. Most metals' empty p shells aren't projected on, so their neighbours' counts and shares take in part of that weight.", "These states are calculated without spin–orbit coupling, which would split Br 4p.", "The remaining notes are on the crystal's structure and ground state.", "A U works against bonds between atoms of Mo or W, and favours moments in their place. There are such bonds in this crystal, whose energy above the hull may therefore be much too high, unless the competing phases have them too.", "r²SCAN+U+rVV10 can choose the wrong magnetic order, or give one to a crystal that really has none.", "A U can give moments to a compound with one d electron that really has none, as it does the metal SrVO₃, and VO₂, whose ions really pair."], "caution": "The crystal's structure or ground state is in some doubt; see the notes after the results.", "values": {"filled_shells": {"Mo 4d": {"electrons_per_atom": 5.0, "centre_eV": -2.2, "lower_mark_eV": -5.3, "upper_mark_eV": -0.3}, "Br 4p": {"electrons_per_atom": 5.3, "centre_eV": -2.64, "lower_mark_eV": -4.8, "upper_mark_eV": -0.5}}, "shares_within_0.3_eV_of_the_valence_band_top_percent": {"Br 4p": 57, "Mo 4d": 42, "the rest": 2}, "shares_within_0.3_eV_of_the_conduction_band_bottom_percent": {"Mo 4d": 88, "Br 4p": 9, "the rest": 3}, "shares_of_the_highest_filled_state_percent": {"Br 4p": 52, "Mo 4d": 46, "the rest": 2}, "shares_of_the_lowest_empty_state_percent": {"Mo 4d": 78, "Br 4p": 15, "the rest": 7}}, "structure": {"cell": {"a": 9.303, "b": 9.433, "c": 14.582, "alpha": 96.79, "beta": 100.97, "gamma": 115.52}, "sites": [["Na", "2i", 0.0087, 0.2619, 0.227], ["Mo", "2i", 0.3026, 0.4924, 0.9386], ["Mo", "2i", 0.3137, 0.8822, 0.5401], ["Mo", "2i", 0.3708, 0.0429, 0.4046], ["Mo", "2i", 0.3991, 0.2767, 0.9752], ["Mo", "2i", 0.4448, 0.508, 0.1157], ["Mo", "2i", 0.4573, 0.8141, 0.4155], ["Br", "2i", 0.0288, 0.489, 0.8586], ["Br", "2i", 0.0495, 0.7103, 0.5914], ["Br", "2i", 0.1435, 0.7405, 0.3645], ["Br", "2i", 0.1449, 0.2728, 0.0291], ["Br", "2i", 0.1851, 0.0795, 0.2617], ["Br", "2i", 0.2296, 0.1161, 0.5298], ["Br", "2i", 0.2549, 0.262, 0.7972], ["Br", "2i", 0.2608, 0.9649, 0.9348], ["Br", "2i", 0.3444, 0.7174, 0.076], ["Br", "2i", 0.3786, 0.5343, 0.2909], ["Br", "2i", 0.4025, 0.6523, 0.5509], ["Br", "2i", 0.4602, 0.7077, 0.8466], ["Br", "2i", 0.4785, 0.0217, 0.7174]], "relaxed_in": "r²SCAN+U+rVV10 (U = 2.7 eV on Mo)", "starting_structure": "a measured one from the Crystallography Open Database"}, "ground_state": {"method": "r²SCAN+U+rVV10", "program": "our DFT code", "energy_above_hull_meV_per_atom": 278, "magnetic_order": "ferrimagnetic"}, "notes_on_the_results": {"notes": ["The remaining notes are on the crystal's structure and ground state.", "The lowest calculated mixture of competing phases rests on the fitted energy of Mo, with which that metal's compounds are usually off by 0.1 eV for each of its atoms, and seldom by over 0.3. Alloys and other metal-rich compounds of Mo are left out in r²SCAN+U+rVV10, and one of them might lower the mixture.", "The gap in r²SCAN+U+rVV10 may be too narrow, but a U on Mo or W can also open a gap in a crystal that is really a metal."]}, "run_times": {"this_property": ["Our DFT code, r²SCAN+U+rVV10 single point with density of states (40 atoms, 3×3×3 k-mesh, 196-point k-mesh for the density of states, spin-polarised): 15 min on 16 vCPUs (AMD EPYC)."]}}